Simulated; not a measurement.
{"formula": "Bi2ScO4F", "space_group": "P4/mmm", "property": "refractive index and optical absorption", "method": {"name": "r²SCAN by independent particles, moved to HSE06's gap, without excitons, local fields, phonons or spin–orbit coupling", "program": "dft", "known_error": "In our tests on 54 crystals with direct gaps over 1.2 eV, it missed the refractive index measured below the gap by 3% on average, while Abbe numbers were about a quarter too high, and absorption near the edge was often only half the measured."}, "notes": ["If p, d or f levels of Bi form a band edge, spin–orbit coupling mixes them, which can shrink the spread between polarisations.", "The onsets share the error of HSE06's gap. In our tests on 56 compounds of Tl, Pb or Bi, HSE06 without spin–orbit coupling missed the measured gap by 0.5 eV on average, and was usually too wide.", "The remaining notes are on the crystal's structure and ground state.", "The gap in r²SCAN is typically 20 to 30% too narrow, by our tests.", "With spin–orbit coupling a gap in r²SCAN is usually too narrow, so it needn't be nearer the real one than the gap without."], "caution": "Some of these results are doubtful; see the notes after them.", "values": {"refractive_index_at_long_wavelengths": 2.2, "electronic_permittivity": 4.86, "refractive_index_at_589_nm": 2.29, "refractive_index_at_589_nm_by_polarisation": {"across c": 2.26, "along c": 2.35}, "birefringence_at_long_wavelengths": 0.038, "birefringence_at_589_nm": 0.086, "abbe_number": null, "onset_of_direct_absorption_at_1_per_μm_eV": 2.75, "onset_above_band_gap_eV": 0.15, "onset_of_direct_absorption_at_10_per_μm_eV": 4.68, "direct_absorption_at_589_nm_per_μm": 0, "efficiency_of_an_ideal_solar_cell_0.5_μm_thick_by_direct_absorption_percent": 7.1}, "structure": {"cell": {"a": 3.707, "c": 8.379}, "sites": [["Bi", "2g", 0, 0, 0.2918], ["Sc", "1c", 0.5, 0.5, 0], ["O", "4i", 0, 0.5, 0.1527], ["F", "1d", 0.5, 0.5, 0.5]], "relaxed_in": "r²SCAN", "starting_structure": "a calculated one from the Open Quantum Materials Database"}, "ground_state": {"method": "r²SCAN", "program": "dft", "energy_above_hull_meV_per_atom": 64, "magnetic_order": "none"}, "notes_on_the_results": {"notes": ["Every transition is moved up by 0.63 eV, which makes the least direct gap 2.69 eV, as in HSE06. The band gap in HSE06 is 2.60 eV, and without phonons nothing is absorbed between the two.", "The transition across r²SCAN's least direct gap, at Γ, is allowed: its Kane energy 2|p|²/m is 1.96 eV, as a mean over polarisations (0.00 across c and 5.9 along c).", "Some polarisation reaches 1 per μm at 2.70 eV, and at 3.58 eV all of them do, a spread of 0.89 eV. By axis, it is first reached at 3.58 eV across c and 2.70 eV along c.", "Up to 10 eV, the mean ε₂, smoothed by 0.1 eV, has peaks of 8.0 at 6.3 eV, 7.5 at 7.2 eV and 7.7 at 8.5 eV.", "The mean index rises by 0.0833 from 656 to 486 nm, for an Abbe number of 15.5, which doesn't count, since the crystal absorbs at or near those wavelengths.", "Sunlight (AM1.5G) offers 5.1 mA/cm² above the band gap of 2.60 eV, of which a film 500 nm thick on a mirror, with no reflection at its front, absorbs 3.4 by direct transitions. With only the radiative loss of a perfect absorber with that gap, a film's efficiency would be 7.1%.", "Spin–orbit coupling, which is left out, narrows the least direct gap by 0.18 eV, and may move the onsets by as much."]}, "run_times": {"this_property": ["HSE06 single point with band energies (8 atoms, 72 k-points, bands at 2 k-points): 9 s on 16 vCPUs (AMD EPYC).", "r²SCAN single point with independent-particle optics (8 atoms, 144 k-points, 67 bands, k·p interpolation between the k-points): 28 s on 4 vCPUs (AMD EPYC).", "r²SCAN single point with independent-particle optics (8 atoms, 144 k-points, 1 k-point for the optics, 18 empty bands): 7 s on 4 vCPUs (AMD EPYC).", "Together these used 4.7 vCPU-minutes."]}}